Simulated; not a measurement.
{"formula": "Cs2LiAsO4", "space_group": "Cmc2_1", "property": "electric field gradients and quadrupole couplings", "method": {"name": "r²SCAN", "program": "dft", "known_error": "In our tests on 74 crystals, 83 quadrupole couplings of various elements lay typically 10% from the measured ones, and within 25% four times in five, though small ones can be far off."}, "notes": ["The gradients are for atoms at rest. Vzz is the tensor's principal value of largest size. A coupling is the size of eQVzz/h, for the isotope's tabulated quadrupole moment Q (Stone, IAEA, INDC(NDS)-0833, 2021). A site's number counts its element's sites in the structure's order.", "The remaining notes are on the crystal's structure and ground state.", "The gap in r²SCAN is typically 20 to 30% too narrow, by our tests."], "values": {"sites": {"Cs1": {"Vzz_1e21_V_per_m2": 6.13, "asymmetry": 0.08, "isotope": "133Cs", "quadrupole_coupling_size_MHz": 0.508, "highest_NQR_line_MHz": 0.109}, "Cs2": {"Vzz_1e21_V_per_m2": 7.81, "asymmetry": 0.21, "isotope": "133Cs", "quadrupole_coupling_size_MHz": 0.648, "highest_NQR_line_MHz": 0.138}, "Li": {"Vzz_1e21_V_per_m2": 0.159, "asymmetry": 0.57, "isotope": "7Li", "quadrupole_coupling_size_MHz": 0.153, "highest_NQR_line_MHz": 0.081}, "As": {"Vzz_1e21_V_per_m2": 1.54, "asymmetry": 0.44, "Vzz_axis": "at 84° to its shortest bond (to O)", "isotope": "75As", "quadrupole_coupling_size_MHz": 11.6, "highest_NQR_line_MHz": 5.96}, "O1": {"Vzz_1e21_V_per_m2": 12.3, "asymmetry": 0.05, "isotope": "17O", "quadrupole_coupling_size_MHz": 7.6, "highest_NQR_line_MHz": 2.28}, "O2": {"Vzz_1e21_V_per_m2": 12.0, "asymmetry": 0.06, "isotope": "17O", "quadrupole_coupling_size_MHz": 7.4, "highest_NQR_line_MHz": 2.22}, "O3": {"Vzz_1e21_V_per_m2": 12.2, "asymmetry": 0.09, "isotope": "17O", "quadrupole_coupling_size_MHz": 7.53, "highest_NQR_line_MHz": 2.25}}}, "structure": {"cell": {"a": 5.979, "b": 12.261, "c": 8.201}, "sites": [["Cs", "4a", 0, 0.0664, 0], ["Cs", "4a", 0, 0.3953, 0.1466], ["Li", "4a", 0, 0.2067, 0.4165], ["As", "4a", 0, 0.3017, 0.7023], ["O", "4a", 0, 0.1658, 0.6586], ["O", "4a", 0, 0.3619, 0.5152], ["O", "8b", 0.2321, 0.3383, 0.8073]], "relaxed_in": "r²SCAN", "starting_structure": "a measured one from the Crystallography Open Database"}, "ground_state": {"method": "r²SCAN", "program": "dft", "energy_above_hull_meV_per_atom": 0, "magnetic_order": "none"}, "notes_on_the_results": {"notes": ["By Löwdin's projections, As's p orbital along the axis of Vzz holds 0.69 electrons, and the two across it 0.69 each on average. These counts move charge from anions to cations, so they compare only between sites with like neighbours, and to about 0.03 electron. In our tests an imbalance of under 0.2 electron followed the gradient poorly."]}, "run_times": {"this_property": ["r²SCAN single point with electric field gradients (16 atoms, 160 k-points): 28 s on 4 vCPUs (AMD EPYC).", "r²SCAN single point (16 atoms, 160 k-points): 37 s on 4 vCPUs (AMD EPYC).", "Together these used 4.3 vCPU-minutes."]}}